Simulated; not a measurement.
{"formula": "NbSn2", "space_group": "Fddd", "property": "optical response and colour of a metal", "method": {"name": "r²SCAN", "program": "dft", "known_error": "In our tests on 21 metals, its reflectance near 633 nm missed the measured one by 4 percentage points in the median, but by 19 to 28 in copper, TiN and AuAl₂, and in an earlier test by 38 in VN."}, "notes": ["The spectrum is that of independent particles, without local fields or spin–orbit coupling. The free electrons' damping isn't calculated, but taken as 0.1 eV. The transitions between bands are smeared by 0.1 eV, and their lifetimes, which would smooth peaks and dips, are left out.", "A reflectance is a flat surface's at normal incidence, and the colour is that of its mirror reflection in daylight. They and ε are means over polarisations. The film is free-standing and has that mean ε, and the sunlight is AM1.5G. The sphere is far smaller than the wavelength, and a value for a range is a mean over photon energy. The dip is the lowest clear local minimum from 390 to 750 nm, and its place is only rough.", "The lowest plasmon is taken as the first energy at which ε₁ rises through zero with an ε₂ under 2, or under 5 if that zero is sharp. The strongest peak of energy loss can lie far higher. Over 8 eV ε₁ often grazes zero, so the plasmon can be many eV wide, and another zero could have counted. Its energy hasn't been tested against measurement."], "caution": "The crystal's structure or ground state is in some doubt; see the notes after the results.", "structure": {"origin_choice": 2, "cell": {"a": 5.701, "b": 9.873, "c": 19.209}, "sites": [["Nb", "16g", 0.125, 0.125, 0.2523], ["Sn", "16f", 0.125, 0.2932, 0.125], ["Sn", "16g", 0.125, 0.125, 0.5422]], "relaxed_in": "r²SCAN", "starting_structure": "a measured one from the Crystallography Open Database"}, "values": {"unscreened_plasma_energy_of_free_electrons_eV": 3.27, "least_unscreened_plasma_energy_over_polarisations_eV": 2.98, "polarisation_of_plasmon_and_onset": "along b", "lowest_plasmon_eV": 16.41, "interband_onset_eV": null, "reflectance_percent": {"450 nm": 49, "550 nm": 50, "633 nm": 50, "650 nm": 50}, "permittivity_at_633_nm": {"ε1": 6.8, "ε2": 21}, "dip_in_reflectance": {"wavelength_nm": 500, "reflectance_percent": 48}, "interband_ε2": {"0.5 eV": 72, "0.75 eV": 48, "1 eV": 29, "1.25 eV": 22, "1.5 eV": 22, "2 eV": 21, "3 eV": 19, "5 eV": 15}, "colour_CIELAB": {"L*": 76, "a*": 1, "b*": 2, "C*": 2}, "sunlight_absorbed_by_an_opaque_piece_percent": 45, "daylight_through_a_10_nm_film_percent": 22, "width_of_hyperbolic_range_eV": 0.0, "absorption_of_a_small_sphere_in_water_um2_per_um3": {"400 to 700 nm": 11, "700 to 1350 nm": 5.7}, "mean_interband_ε2_from_800_to_2500_nm": 35}, "ground_state": {"method": "r²SCAN", "program": "dft", "energy_above_hull_meV_per_atom": 0, "magnetic_order": "none"}, "notes_on_the_results": {"notes": ["The free electrons' plasma energy is 3.27 eV (3.2 along a, 3.6 along b and 3.0 along c). The plasmon is given for light polarised along b, where the crystal conducts best. That polarisation's ε₁ first rises through zero at 1.32 eV, but with an ε₂ of 26 that is too damped to count as a plasmon. The lowest zero that is sharp, or has little loss, is the plasmon at 16.41 eV.", "For light polarised along b, the ε₂ of the transitions between bands is already over 1 at 0.3 eV, the lowest energy that is looked at, so no onset is given. A clear window, in which it stays under 1 just above the plasmon, is looked for only where the plasmon lies under 5 eV.", "At 633 nm, depending on the polarisation, it reflects 54% along a, 49% along b and 47% along c, a contrast of 6 points by the unrounded values.", "The absorption of a small sphere of it in water has no strong, clear peak between 0.5 and 5 eV, but rises to 35 μm² per μm³ by 5 eV. The sphere's plasmon needs ε₁ near −3.5 and a small ε₂.", "From 3.86 eV to 4.32 eV, ε₁ is negative for one polarisation and positive for another, and that is the widest of several such stretches. But to count as hyperbolic it has to be larger in size than ε₂ in both, and no such range is 0.05 eV wide. Within that stretch it comes nearest at 4.12 eV, where ε is −1.6 + 17i along a, −1.9 + 23i along b and 1.4 + 16i along c.", "The remaining notes are on the crystal's structure and ground state.", "Only estimates put some other structures of this formula higher, so one may still be lower. They rest on stored DFT results in the DFT code's r²SCAN+rVV10, shifted by a fit to the scale of the DFT code's r²SCAN. Only the shift depends on structures that a learned potential relaxed."]}, "run_times": {"this_property": ["r²SCAN single point with independent-particle optics (12 atoms, 256 k-points, 97 empty bands): 63 min on 4 vCPUs (Intel Xeon)."]}}